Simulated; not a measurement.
{"formula": "DyAl3", "space_group": "R-3m", "property": "Bader charges", "method": {"name": "r²SCAN, with Bader's analysis of the density", "program": "our DFT code", "known_error": "In our tests on ten compounds of lanthanides with 4f in the core, our DFT code's charge on the lanthanide was 0.03 to 0.08 e higher than VASP's, and no other element's differed by more."}, "notes": ["Sites are numbered by element in the order of the structure's list, and are given only where an element's atoms differ by 0.05 e or more.", "A Bader charge is not an oxidation state: in a salt it's usually smaller, and in an alloy it also counts how the atoms share the space.", "Our own script averages the atoms' charges, and gives any maximum of the density on a bond between two like atoms of a non-metal or metalloid to those atoms.", "Electrons between the atoms, as in an electride, count as an atom's unless the density has a maximum there.", "The remaining notes are on the crystal's structure and ground state.", "Dy is calculated as trivalent, with its 4f electrons held in the core, so their moment and levels are left out. Its PAW file is pslibrary's, regenerated with an added f projector that was set by agreement with VASP."], "caution": "The crystal's structure or ground state is in some doubt; see the notes after the results.", "structure": {"cell": {"a": 6.075, "c": 35.751}, "sites": [["Dy", "3a", 0, 0, 0], ["Dy", "6c", 0, 0, 0.1309], ["Dy", "6c", 0, 0, 0.4001], ["Al", "9e", 0.5, 0, 0], ["Al", "18h", 0.1488, 0.8512, 0.7328], ["Al", "18h", 0.1635, 0.8365, 0.1998]], "relaxed_in": "r²SCAN", "starting_structure": "a calculated one from the Materials Project"}, "values": {"mean_charges_e": {"Dy": 1.13, "Al": -0.38}, "charges_of_unlike_sites_e": {"Al1": -0.32, "Al2": -0.44, "Al3": -0.34}, "mean_basin_volumes_Å3": {"Dy": 17.2, "Al": 19.7}}, "ground_state": {"method": "r²SCAN", "program": "our DFT code", "energy_above_hull_meV_per_atom": 8, "magnetic_order_without_4f_moments": "none"}, "notes_on_the_results": {"notes": ["The remaining notes are on the crystal's structure and ground state.", "The crystal lies 8 meV per atom above another structure of this formula, one from the Materials Project in space group P6_3/mmc."]}, "run_times": {"this_property": ["Our DFT code, r²SCAN single point with Bader charges (20 atoms, 256 k-points): 12 s on 16 vCPUs (AMD EPYC)."]}}